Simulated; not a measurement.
{"material": "HfMo2", "structure_type": "space group Fd-3m", "space_group": "Fd-3m (227)", "method": "Plane-wave PAW DFT, on a perfect, fully ordered crystal. r²SCAN, PBEsol and RPBE each relaxed it at 0 K within its space group, and searched its primitive cell for a lower electronic or magnetic state. Each keeps its own lattice. The main method is r²SCAN, whose lattice and moments any further method takes, with no such search. Spin–orbit coupling is left out unless it's named. The linearised Boltzmann equation was solved with harmonic phonons and their couplings from density-functional perturbation theory. It leaves out thermal expansion, anharmonicity, defects, and scattering by other electrons or by spins. A mean resistivity is that of the mean conductivity. A mean free path is the Fermi surface's ρλ over the resistivity, unless it's weighted by the current.", "lab_check": "This method missed its lab check. At room temperature the main method differed from the measured phonon-limited resistivities of 10 compounds by a factor of 1.6 on average (7 too low). Studies of one compound can differ by 70%. It differed from 16 less certain values, most of which include defects' resistance, by a factor of 1.9 on average (15 too low).", "conventional_cell_by_method": {"r²SCAN": {"a_A": 7.5479}, "PBEsol": {"a_A": 7.494}, "RPBE": {"a_A": 7.6147}}, "primitive_cell_in_r²SCAN": {"vectors_A": [[0.0, 3.7739, 3.7739], [3.7739, 0.0, 3.7739], [3.7739, 3.7739, 0.0]], "fractional_sites": [["Hf", 0.75, 0.75, 0.75], ["Hf", 0.5, 0.5, 0.5], ["Mo", 0.125, 0.125, 0.125], ["Mo", 0.125, 0.125, 0.625], ["Mo", 0.125, 0.625, 0.125], ["Mo", 0.625, 0.125, 0.125]]}, "by_method": {"r²SCAN": {"resistivity_uohm_cm": {"295 K": 11.9, "373 K": 15.5, "673 K": 28.9}, "at_295_K": {"mean_free_path_nm": 10.1, "current_weighted_mean_free_path_nm": 11.1}, "on_the_0_K_Fermi_surface": {"electron_phonon_coupling": 0.277, "transport_coupling": 0.285, "log_mean_phonon_meV": 18.5, "squared_plasma_energy_eV2": 26.5}}, "PBEsol": {"resistivity_uohm_cm": {"295 K": 11.8, "373 K": 15.3, "673 K": 28.6}, "at_295_K": {"mean_free_path_nm": 9.78, "current_weighted_mean_free_path_nm": 10.7}, "on_the_0_K_Fermi_surface": {"electron_phonon_coupling": 0.279, "transport_coupling": 0.284, "log_mean_phonon_meV": 18.3, "squared_plasma_energy_eV2": 26.7}}, "RPBE": {"resistivity_uohm_cm": {"295 K": 12.7, "373 K": 16.4, "673 K": 30.7}, "at_295_K": {"mean_free_path_nm": 9.61, "current_weighted_mean_free_path_nm": 10.6}, "on_the_0_K_Fermi_surface": {"electron_phonon_coupling": 0.271, "transport_coupling": 0.277, "log_mean_phonon_meV": 17.8, "squared_plasma_energy_eV2": 24.3}}, "r²SCAN with spin–orbit coupling": {"resistivity_uohm_cm": {"295 K": 12.1, "373 K": 15.6, "673 K": 29.2}, "at_295_K": {"mean_free_path_nm": 10.1, "current_weighted_mean_free_path_nm": 11.0}, "on_the_0_K_Fermi_surface": {"electron_phonon_coupling": 0.276, "transport_coupling": 0.284, "log_mean_phonon_meV": 18.6, "squared_plasma_energy_eV2": 26.1}}}, "mean_resistivity_at_295_K": {"range_across_methods_as_percent_of_their_mean": 7.6, "over_copper's_in_the_same_functional": {"r²SCAN": 7.19, "PBEsol": 7.27, "RPBE": 6.81, "r²SCAN with spin–orbit coupling": 7.28}}, "convergence_in_r²SCAN_at_295_K": {"meshes": {"electrons": [15, 15, 15], "phonons": [3, 3, 3], "scattering": [16, 16, 16]}, "compared_with": "only a scattering mesh of half the divisions", "largest_change_of_the_resistivity_along_an_axis_percent": 0.0}, "run_times": ["r²SCAN relaxation of the crystal, with a search for lower electronic states, in the DFT code (6 atoms): 57 s on 32 vCPUs (AMD EPYC 9755).", "PBEsol relaxation of the crystal, with a search for lower electronic states, in the DFT code (6 atoms): 124 s on 32 vCPUs (Intel Xeon).", "RPBE relaxation of the crystal, with a search for lower electronic states, in the DFT code (6 atoms): 32 s on 32 vCPUs (AMD EPYC 9755).", "r²SCAN phonons and phonon-limited resistivity, in the DFT code, 2 runs (6 atoms): 63 to 70 s each on one H100.", "PBEsol phonons and phonon-limited resistivity, in the DFT code (6 atoms): 57 s on one H100.", "RPBE phonons and phonon-limited resistivity, in the DFT code (6 atoms): 258 s on 32 vCPUs (AMD EPYC).", "r²SCAN with spin–orbit coupling phonons and phonon-limited resistivity, in the DFT code, 2 runs (6 atoms): 5,839 to 8,796 s each on 32 vCPUs (Intel Xeon).", "PBEsol phonons and phonon-limited resistivity, in the DFT code (6 atoms): 517 s on 32 vCPUs (Intel Xeon).", "RPBE phonons and phonon-limited resistivity, in the DFT code (6 atoms): 44 s on one H100."]}